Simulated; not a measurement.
{"formula": "Li2HfO3", "space_group": "C2/c", "property": "point defect", "of": {"defect": "Nd on Li's site", "site": ["Li", "4e", 0, 0.2407, 0.25]}, "method": {"name": "HSE06 supercell at one k-point, with the atoms held where r²SCAN left them after a search in PBEsol, and corrected for its size, with the 4f electrons of Nd held in the core, as many as Nd³⁺ has", "program": "VASP 6.6.1, with our DFT code for the band gap and the permittivities, and pydefect 0.10.1 for the correction", "known_error": "This sort of defect wasn't checked systematically, but donors' levels deeper than 0.1 eV were 0.3 eV from measured ones on average, and anion vacancies' 0.5 eV; any level at which the 4f shell of Nd gains or loses an electron is missing, and so is any charge that needs one."}, "notes": ["Only the nearest neighbours are listed, so longer bonds may be left out.", "The remaining notes are on the crystal's structure and ground state.", "The gap in r²SCAN is typically 20 to 30% too narrow, by our tests."], "caution": "Some of these results are doubtful; see the notes after them.", "structure": {"cell": {"a": 5.363, "b": 8.967, "c": 5.359, "beta": 112.29}, "sites": [["Li", "4e", 0, 0.2407, 0.25], ["Li", "4e", 0, 0.9249, 0.25], ["Hf", "4e", 0, 0.5913, 0.25], ["O", "4c", 0.25, 0.25, 0], ["O", "8f", 0.2298, 0.4243, 0.5135]], "relaxed_in": "r²SCAN", "starting_structure": "a calculated one from the Materials Cloud three-dimensional crystals database, as copied in the data set Massive Atomic Diversity"}, "values": {"host_band_gap_eV": 6.02, "stable_charges": [2, 1, 0, -1, -2, -3], "transition_levels": [{"charges": "+2/+1", "above_valence_band_eV": 5.09, "below_conduction_band_eV": 0.93}, {"charges": "+1/0", "above_valence_band_eV": 5.29, "below_conduction_band_eV": 0.73}, {"charges": "0/-1", "above_valence_band_eV": 5.72, "below_conduction_band_eV": 0.3}, {"charges": "-1/-2", "above_valence_band_eV": 5.73, "below_conduction_band_eV": 0.29}, {"charges": "-2/-3", "above_valence_band_eV": 5.98, "below_conduction_band_eV": 0.04}]}, "ground_state": {"method": "r²SCAN", "program": "our DFT code", "energy_above_hull_meV_per_atom": 0, "magnetic_order": "none"}, "notes_on_the_results": {"notes": ["Charges from +2 to −4 were calculated, in a supercell of 96 atoms whose images lie 10.7 Å apart. There, at one mean-value k-point, away from Γ, VASP relaxed 29 defect structures with PBEsol, and then, with r²SCAN, the best at each charge that the defect held. A relaxation stops, often at its first step in the second functional, once it is predicted to gain under 4 meV more in the first or 8 meV in the second, and that gain is counted. One that runs out of steps may have up to 50 meV left. The size correction (after Kumagai and Oba) uses a static permittivity of 19 to 47 by axis. Of two sites it is on the one that is lowest at a charge of +2, by 0.31 eV in PBEsol. Its other charges were started only there, and on another site its levels may differ.", "VASP then ran HSE06 on seven of the defect's structures and on the perfect cell, with the atoms held. Those are the states that were stable in r²SCAN or might become so, and the hybrid hasn't tested any other charge. The valence-band top is the perfect cell's highest level, moved by r²SCAN's step from its k-point to the true top, and the gap of 6.0 eV is HSE06's by our DFT code. These values leave out spin–orbit coupling, which narrows the ground state's gap by 0.02 eV.", "As the Fermi level rises through the gap, the defect's charge goes from +2 to +1, then 0, then −1, then −2, then −3. (+2/+1) lies 5.09 eV above the valence-band top and 0.93 eV below the conduction-band bottom. (+1/0) lies 5.29 eV above the valence-band top and 0.73 eV below the conduction-band bottom. (0/−1) lies 5.72 eV above the valence-band top and 0.30 eV below the conduction-band bottom. (−1/−2) lies 5.73 eV above the valence-band top and 0.29 eV below the conduction-band bottom. (−2/−3) lies 5.98 eV above the valence-band top and 0.04 eV below the conduction-band bottom.", "Counting from the valence-band top, the study from r²SCAN's energies, in the same gap, has (+2/+1) at 5.07 eV; (+1/0) at 5.26 eV; (0/−1) at 5.66 eV; (−1/−2) at 5.67 eV; (−2/−3) at 5.93 eV.", "At a charge of +2, it has 6 O at 2.22 to 2.35 Å, where Li had 6 O at 2.12 to 2.23 Å. At a charge of +1, with one unpaired electron and 84% of the atoms' spin on one Nd and two Hf, it has 6 O at 2.22 to 2.46 Å, where Li had 6 O at 2.12 to 2.23 Å. At a charge of 0, it has 6 O at 2.24 to 2.52 Å, where Li had 6 O at 2.12 to 2.23 Å. At a charge of −1, with one unpaired electron and 79% of the atoms' spin on one Nd and two Hf, it has 6 O at 2.28 to 2.52 Å, where Li had 6 O at 2.12 to 2.23 Å. At a charge of −2, it has 6 O at 2.30 to 2.50 Å, where Li had 6 O at 2.12 to 2.23 Å.", "The 4f electrons of Nd are held in the core, so any band edge, level or trapping that they would bring is left out. That near the conduction-band bottom, and at so high a charge, (−1/−2) and (−2/−3) may not lie in the gap at all, given the error of the correction for the cell's size.", "In r²SCAN another spin lay about as low at a charge of −1 and −2. The hybrid wasn't run with that spin, so such a charge may be more stable than it seems here.", "The charges +1 and −1 are stable by 0.10 eV at most, which is within this method's error, so they may not all be stable. In the study in r²SCAN, the last electron at a charge of −1, −2 and −3 is bound hardly more deeply, if at all, than one that traps itself in the perfect crystal, which gains 0.32 eV with its self-interaction avoided. So it may belong or pass to the host, and those charges may not be stable. HSE06 often makes so wide a gap too narrow, by a few tenths of an eV or, in the widest, by over 2 eV, so levels may lie further from one edge or both than is given, and one just inside the true gap may be missed."]}, "run_times": {"this_property": ["Our DFT code, r²SCAN single point (12 atoms, 84 k-points): 6 s on 4 vCPUs (Intel Xeon 6975P-C).", "Our DFT code, HSE06 single point with band energies (12 atoms, 60 k-points, bands at 3 k-points): 42 s on 16 vCPUs (Intel Xeon).", "Our DFT code, r²SCAN single point with band energies (12 atoms, 180 k-points, bands at 4 k-points): 26 s on 4 vCPUs (Intel Xeon 6975P-C).", "Our DFT code, r²SCAN DFPT Γ-point phonons, permittivity and Born charges with their ground state (12 atoms, 84 k-points, further k-points of its own for the field's response): 33 s on 4 vCPUs (AMD EPYC 9R45).", "pydefect, finite-size charge corrections, 38 runs: 2 to 5 s each on 4 vCPUs, summing to 97 s.", "Its runs, timed or not, include those on the perfect crystal, and the semilocal search for the defect's structures."]}}